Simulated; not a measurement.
{"material": "amorphous Y₀.₇Ca₀.₃O₁.₃₅ on GaN", "family": "amorphous insulators on GaN and silicon carbide", "design": {"channel": "GaN", "host": "Y", "guest": "Ca", "share": 0.3, "nitrogen": 0}, "what": "one periodic stack of amorphous Y₀.₇Ca₀.₃O₁.₃₅ and GaN(0001), with two interfaces", "formula": "Ca14Ga120Y32H18N120O71", "method": "Quenched from the melt with the learned potential PET-MAD, and partly relaxed in r²SCAN with the channel's inner planes held. The barriers use this stack's line-up, HSE06 edges for the channel, and dielectric-dependent PBE0 edges for the vibrating glass. The channel is two mirrored halves, whose backs are capped with hydrogen and face each other across a gap.", "check_against_measurements": {"summary": "Barriers for holes were compared with 18 photoemission values from three groups, mostly of simple oxides on GaN. A change of insulator within one group's values was 0.63 eV off, against 1.03 eV for predicting no change, but among the metal oxides alone it was hardly better than predicting no change. Barriers for electrons failed the same check (1.6 eV off, no better than no change), and oxynitrides, the interface's own dipole and the other properties are unchecked.", "properties": {"barrier for holes": {"bar": "missed, with an error in a change of 0.63 eV, where 0.5 was allowed and predicting no change gives 1.03", "least_change_taken_as_resolved": "0.65 eV"}}, "failed": {"barrier for electrons": "an error in a change of 1.63 eV, against a bar of 0.50 and 1.60 for predicting no change"}}, "known_limit": "Against 12 measured cases on GaN and SiC, ten of this method's conduction edges were within about 0.8 eV, as often high as low. MgO's was about 3 eV too low, and that of an oxide of Al and Ti 1.5 eV too high. So a change in the barrier for electrons between insulators was no better than predicting none.", "caveats": ["By our own rule, a cell is partly crystallised if its cations' strongest Bragg peak is over half a perfect crystal's. Glassy ones have 0.15 to 0.4 of it, and some lie between.", "The hybrid's gaps of these glasses can miss those of real films by about 2 eV either way. Silica's is 9.9 eV against a measured 8.9 (Afanas'ev and Stesmans, 2000), and MgO's barriers on GaN are 2.3 eV for holes and 0.1 for electrons, against a measured 1.2 and 2.8 (Supardan and colleagues, 2019)."], "quench_ps": 13.8, "partly_crystallised": false, "strongest_bragg_peak_of_the_cations": 0.421, "barriers_ev": {"electrons": 1.782, "holes": 0.599}, "r2scan_gap_at_one_k_point_ev": 1.934, "largest_force_left_ev_angstrom": 0.089, "structure_from_learned_potential": {"lattice_angstrom": [[9.567, 5.524, 0.0], [-9.567, 5.524, 0.0], [0.0, 0.0, 47.77]], "sites_fractional": [["Ga", 0.9948, 0.5009, 0.5896], ["Ga", 0.1695, 0.8237, 0.5859], ["Ga", 0.011, 0.9911, 0.589], ["Ga", 0.1629, 0.3322, 0.5884], ["Ga", 0.328, 0.6552, 0.5885], ["Ga", 0.3339, 0.1703, 0.5768], ["Ga", 0.5044, 0.5002, 0.5879], ["Ga", 0.6691, 0.8338, 0.5782], ["Ga", 0.5042, 0.9991, 0.5897], ["Ga", 0.668, 0.3266, 0.5906], ["Ga", 0.8311, 0.6615, 0.5889], ["Ga", 0.8379, 0.1609, 0.5885], ["N", 0.1666, 0.6577, 0.573], ["N", 0.3373, 0.0017, 0.5741], ["N", 0.1638, 0.1657, 0.573], ["N", 0.3348, 0.4932, 0.574], ["N", 0.4974, 0.8301, 0.5746], ["N", 0.5059, 0.3341, 0.5738], ["N", 0.6673, 0.6654, 0.5729], ["N", 0.8434, 0.996, 0.5737], ["N", 0.6693, 0.1617, 0.5749], ["N", 0.8257, 0.4943, 0.5744], ["N", 0.0015, 0.8242, 0.5737], ["N", 0.9972, 0.333, 0.5747], ["Ga", 0.1657, 0.664, 0.5329], ["Ga", 0.3338, 0.9975, 0.5322], ["Ga", 0.1632, 0.167, 0.5319], ["Ga", 0.3332, 0.4989, 0.5335], ["Ga", 0.4968, 0.8327, 0.5326], ["Ga", 0.5046, 0.3367, 0.5322], ["Ga", 0.6674, 0.6645, 0.5319], ["Ga", 0.8371, 0.0024, 0.5323], ["Ga", 0.6674, 0.1668, 0.534], ["Ga", 0.8329, 0.4991, 0.5339], ["Ga", 0.9995, 0.8317, 0.5333], ["Ga", 0.9995, 0.3344, 0.5339], ["N", 0.0, 0.5, 0.5196], ["N", 0.1667, 0.8333, 0.5196], ["N", 0.0, 0.0, 0.5196], ["N", 0.1667, 0.3333, 0.5196], ["N", 0.3333, 0.6667, 0.5196], ["N", 0.3333, 0.1667, 0.5196], ["N", 0.5, 0.5, 0.5196], ["N", 0.6667, 0.8333, 0.5196], ["N", 0.5, 0.0, 0.5196], ["N", 0.6667, 0.3333, 0.5196], ["N", 0.8333, 0.6667, 0.5196], ["N", 0.8333, 0.1667, 0.5196], ["Ga", 0.0, 0.5, 0.4786], ["Ga", 0.1667, 0.8333, 0.4786], ["Ga", 0.0, 0.0, 0.4786], ["Ga", 0.1667, 0.3333, 0.4786], ["Ga", 0.3333, 0.6667, 0.4786], ["Ga", 0.3333, 0.1667, 0.4786], ["Ga", 0.5, 0.5, 0.4786], ["Ga", 0.6667, 0.8333, 0.4786], ["Ga", 0.5, 0.0, 0.4786], ["Ga", 0.6667, 0.3333, 0.4786], ["Ga", 0.8333, 0.6667, 0.4786], ["Ga", 0.8333, 0.1667, 0.4786], ["N", 0.1667, 0.6667, 0.4652], ["N", 0.3333, 1.0, 0.4652], ["N", 0.1667, 0.1667, 0.4652], ["N", 0.3333, 0.5, 0.4652], ["N", 0.5, 0.8333, 0.4652], ["N", 0.5, 0.3333, 0.4652], ["N", 0.6667, 0.6667, 0.4652], ["N", 0.8333, 1.0, 0.4652], ["N", 0.6667, 0.1667, 0.4652], ["N", 0.8333, 0.5, 0.4652], ["N", 0.0, 0.8333, 0.4652], ["N", 1.0, 0.3333, 0.4652], ["Ga", 0.1667, 0.6667, 0.4242], ["Ga", 0.3333, 1.0, 0.4242], ["Ga", 0.1667, 0.1667, 0.4242], ["Ga", 0.3333, 0.5, 0.4242], ["Ga", 0.5, 0.8333, 0.4242], ["Ga", 0.5, 0.3333, 0.4242], ["Ga", 0.6667, 0.6667, 0.4242], ["Ga", 0.8333, 1.0, 0.4242], ["Ga", 0.6667, 0.1667, 0.4242], ["Ga", 0.8333, 0.5, 0.4242], ["Ga", 0.0, 0.8333, 0.4242], ["Ga", 1.0, 0.3333, 0.4242], ["N", 0.0, 0.5, 0.4108], ["N", 0.1667, 0.8333, 0.4108], ["N", 0.0, 0.0, 0.4108], ["N", 0.1667, 0.3333, 0.4108], ["N", 0.3333, 0.6667, 0.4108], ["N", 0.3333, 0.1667, 0.4108], ["N", 0.5, 0.5, 0.4108], ["N", 0.6667, 0.8333, 0.4108], ["N", 0.5, 0.0, 0.4108], ["N", 0.6667, 0.3333, 0.4108], ["N", 0.8333, 0.6667, 0.4108], ["N", 0.8333, 0.1667, 0.4108], ["Ga", 0.0, 0.5, 0.3699], ["Ga", 0.1667, 0.8333, 0.3699], ["Ga", 0.0, 0.0, 0.3699], ["Ga", 0.1667, 0.3333, 0.3699], ["Ga", 0.3333, 0.6667, 0.3699], ["Ga", 0.3333, 0.1667, 0.3699], ["Ga", 0.5, 0.5, 0.3699], ["Ga", 0.6667, 0.8333, 0.3699], ["Ga", 0.5, 0.0, 0.3699], ["Ga", 0.6667, 0.3333, 0.3699], ["Ga", 0.8333, 0.6667, 0.3699], ["Ga", 0.8333, 0.1667, 0.3699], ["N", 0.1667, 0.6667, 0.3565], ["N", 0.3333, 1.0, 0.3565], ["N", 0.1667, 0.1667, 0.3565], ["N", 0.3333, 0.5, 0.3565], ["N", 0.5, 0.8333, 0.3565], ["N", 0.5, 0.3333, 0.3565], ["N", 0.6667, 0.6667, 0.3565], ["N", 0.8333, 1.0, 0.3565], ["N", 0.6667, 0.1667, 0.3565], ["N", 0.8333, 0.5, 0.3565], ["N", 0.0, 0.8333, 0.3565], ["N", 1.0, 0.3333, 0.3565], ["H", 0.3333, 1.0, 0.3351], ["H", 0.1667, 0.1667, 0.3351], ["H", 0.3333, 0.5, 0.3351], ["H", 0.5, 0.8333, 0.3351], ["H", 0.6667, 0.6667, 0.3351], ["H", 0.6667, 0.1667, 0.3351], ["H", 0.8333, 0.5, 0.3351], ["H", 0.0, 0.8333, 0.3351], ["H", 1.0, 0.3333, 0.3351], ["Ga", 0.9987, 0.4987, 0.009], ["Ga", 0.1656, 0.8371, 0.0081], ["Ga", 0.008, 0.0181, 0.9982], ["Ga", 0.1667, 0.3434, 0.9968], ["Ga", 0.3312, 0.6742, 0.9955], ["Ga", 0.3384, 0.1666, 0.9994], ["Ga", 0.4878, 0.4989, 0.0031], ["Ga", 0.6727, 0.832, 0.9978], ["Ga", 0.5061, 0.0037, 0.9963], ["Ga", 0.6682, 0.3432, 0.0003], ["Ga", 0.839, 0.673, 0.0016], ["Ga", 0.8251, 0.1635, 0.9959], ["N", 0.1652, 0.6691, 0.0143], ["N", 0.3375, 0.9991, 0.0133], ["N", 0.1754, 0.1791, 0.0125], ["N", 0.3242, 0.5092, 0.0138], ["N", 0.5035, 0.8353, 0.0108], ["N", 0.4989, 0.3354, 0.0143], ["N", 0.6661, 0.6641, 0.0136], ["N", 0.8345, 0.0028, 0.0124], ["N", 0.6652, 0.1722, 0.0123], ["N", 0.8361, 0.5058, 0.0154], ["N", 0.0029, 0.8456, 0.0141], ["N", 0.995, 0.3293, 0.0126], ["Ga", 0.1693, 0.6672, 0.056], ["Ga", 0.3373, 0.0029, 0.0548], ["Ga", 0.1682, 0.1687, 0.0534], ["Ga", 0.3308, 0.5009, 0.0541], ["Ga", 0.5009, 0.8336, 0.0525], ["Ga", 0.4999, 0.3334, 0.0546], ["Ga", 0.6659, 0.667, 0.0543], ["Ga", 0.833, 0.0001, 0.0532], ["Ga", 0.6669, 0.1669, 0.0532], ["Ga", 0.8313, 0.5, 0.056], ["Ga", 0.9986, 0.8356, 0.0553], ["Ga", 0.9993, 0.3288, 0.0545], ["N", 0.0, 0.5, 0.0678], ["N", 0.1667, 0.8333, 0.0678], ["N", 0.0, 0.0, 0.0678], ["N", 0.1667, 0.3333, 0.0678], ["N", 0.3333, 0.6667, 0.0678], ["N", 0.3333, 0.1667, 0.0678], ["N", 0.5, 0.5, 0.0678], ["N", 0.6667, 0.8333, 0.0678], ["N", 0.5, 0.0, 0.0678], ["N", 0.6667, 0.3333, 0.0678], ["N", 0.8333, 0.6667, 0.0678], ["N", 0.8333, 0.1667, 0.0678], ["Ga", 0.0, 0.5, 0.1087], ["Ga", 0.1667, 0.8333, 0.1087], ["Ga", 0.0, 0.0, 0.1087], ["Ga", 0.1667, 0.3333, 0.1087], ["Ga", 0.3333, 0.6667, 0.1087], ["Ga", 0.3333, 0.1667, 0.1087], ["Ga", 0.5, 0.5, 0.1087], ["Ga", 0.6667, 0.8333, 0.1087], ["Ga", 0.5, 0.0, 0.1087], ["Ga", 0.6667, 0.3333, 0.1087], ["Ga", 0.8333, 0.6667, 0.1087], ["Ga", 0.8333, 0.1667, 0.1087], ["N", 0.1667, 0.6667, 0.1221], ["N", 0.3333, 1.0, 0.1221], ["N", 0.1667, 0.1667, 0.1221], ["N", 0.3333, 0.5, 0.1221], ["N", 0.5, 0.8333, 0.1221], ["N", 0.5, 0.3333, 0.1221], ["N", 0.6667, 0.6667, 0.1221], ["N", 0.8333, 1.0, 0.1221], ["N", 0.6667, 0.1667, 0.1221], ["N", 0.8333, 0.5, 0.1221], ["N", 0.0, 0.8333, 0.1221], ["N", 1.0, 0.3333, 0.1221], ["Ga", 0.1667, 0.6667, 0.1631], ["Ga", 0.3333, 1.0, 0.1631], ["Ga", 0.1667, 0.1667, 0.1631], ["Ga", 0.3333, 0.5, 0.1631], ["Ga", 0.5, 0.8333, 0.1631], ["Ga", 0.5, 0.3333, 0.1631], ["Ga", 0.6667, 0.6667, 0.1631], ["Ga", 0.8333, 1.0, 0.1631], ["Ga", 0.6667, 0.1667, 0.1631], ["Ga", 0.8333, 0.5, 0.1631], ["Ga", 0.0, 0.8333, 0.1631], ["Ga", 1.0, 0.3333, 0.1631], ["N", 0.0, 0.5, 0.1765], ["N", 0.1667, 0.8333, 0.1765], ["N", 0.0, 0.0, 0.1765], ["N", 0.1667, 0.3333, 0.1765], ["N", 0.3333, 0.6667, 0.1765], ["N", 0.3333, 0.1667, 0.1765], ["N", 0.5, 0.5, 0.1765], ["N", 0.6667, 0.8333, 0.1765], ["N", 0.5, 0.0, 0.1765], ["N", 0.6667, 0.3333, 0.1765], ["N", 0.8333, 0.6667, 0.1765], ["N", 0.8333, 0.1667, 0.1765], ["Ga", 0.0, 0.5, 0.2175], ["Ga", 0.1667, 0.8333, 0.2175], ["Ga", 0.0, 0.0, 0.2175], ["Ga", 0.1667, 0.3333, 0.2175], ["Ga", 0.3333, 0.6667, 0.2175], ["Ga", 0.3333, 0.1667, 0.2175], ["Ga", 0.5, 0.5, 0.2175], ["Ga", 0.6667, 0.8333, 0.2175], ["Ga", 0.5, 0.0, 0.2175], ["Ga", 0.6667, 0.3333, 0.2175], ["Ga", 0.8333, 0.6667, 0.2175], ["Ga", 0.8333, 0.1667, 0.2175], ["N", 0.1667, 0.6667, 0.2309], ["N", 0.3333, 1.0, 0.2309], ["N", 0.1667, 0.1667, 0.2309], ["N", 0.3333, 0.5, 0.2309], ["N", 0.5, 0.8333, 0.2309], ["N", 0.5, 0.3333, 0.2309], ["N", 0.6667, 0.6667, 0.2309], ["N", 0.8333, 1.0, 0.2309], ["N", 0.6667, 0.1667, 0.2309], ["N", 0.8333, 0.5, 0.2309], ["N", 0.0, 0.8333, 0.2309], ["N", 1.0, 0.3333, 0.2309], ["H", 0.3333, 1.0, 0.2522], ["H", 0.1667, 0.1667, 0.2522], ["H", 0.3333, 0.5, 0.2522], ["H", 0.5, 0.8333, 0.2522], ["H", 0.6667, 0.6667, 0.2522], ["H", 0.6667, 0.1667, 0.2522], ["H", 0.8333, 0.5, 0.2522], ["H", 0.0, 0.8333, 0.2522], ["H", 1.0, 0.3333, 0.2522], ["Ca", 0.311, 0.8941, 0.9341], ["Y", 0.6197, 0.5094, 0.8821], ["O", 0.6958, 0.8063, 0.9601], ["Y", 0.3596, 0.7958, 0.6551], ["O", 0.5044, 0.4335, 0.6852], ["O", 0.543, 0.6349, 0.9075], ["O", 0.4205, 0.3008, 0.7757], ["O", 0.2367, 0.2292, 0.8246], ["Y", 0.6843, 0.4681, 0.66], ["Y", 0.0277, 0.7844, 0.7678], ["O", 0.2623, 0.9268, 0.6734], ["O", 0.3313, 0.6313, 0.626], ["O", 0.4412, 0.4639, 0.8539], ["O", 0.1662, 0.6417, 0.6852], ["O", 0.0669, 0.7927, 0.7223], ["O", 0.2873, 0.2152, 0.6572], ["Ca", 0.3389, 0.6124, 0.921], ["O", 0.1487, 0.3249, 0.6264], ["O", 0.467, 0.6857, 0.6762], ["O", 0.8359, 0.3495, 0.8128], ["Ca", 0.9784, 0.2007, 0.9296], ["O", 0.0912, 0.0206, 0.7803], ["O", 0.8124, 0.6374, 0.9105], ["Y", 0.9152, 0.8685, 0.9362], ["Y", 0.5816, 0.2194, 0.9339], ["O", 0.9928, 0.2257, 0.7692], ["O", 0.8211, 0.9132, 0.6729], ["O", 0.0936, 0.8681, 0.9158], ["O", 0.4312, 0.1037, 0.8191], ["O", 0.5209, 0.3754, 0.9198], ["Y", 0.8695, 0.9889, 0.7737], ["O", 0.2621, 0.8799, 0.7665], ["Y", 0.8555, 0.0246, 0.86], ["O", 0.4986, 0.9966, 0.6283], ["Y", 0.9829, 0.4222, 0.7769], ["Ca", 0.0182, 0.7422, 0.648], ["O", 0.6584, 0.3777, 0.8517], ["O", 0.6452, 0.5216, 0.8005], ["O", 0.7568, 0.3604, 0.6894], ["O", 0.404, 0.1184, 0.7244], ["O", 0.1941, 0.3791, 0.6839], ["Ca", 0.6355, 0.1784, 0.7199], ["O", 0.8229, 0.012, 0.7301], ["O", 0.8295, 0.7828, 0.7534], ["O", 0.4463, 0.4895, 0.9657], ["O", 0.8483, 0.6572, 0.6845], ["Y", 0.2076, 0.3454, 0.8624], ["O", 0.7745, 0.6855, 0.8543], ["Ca", 0.6125, 0.8644, 0.7076], ["O", 0.4102, 0.8033, 0.8315], ["Y", 0.8204, 0.5592, 0.8242], ["O", 0.8048, 0.1489, 0.9585], ["O", 0.9774, 0.5297, 0.6264], ["O", 0.6784, 0.0951, 0.8579], ["Y", 0.1681, 0.9876, 0.8247], ["Y", 0.1793, 0.6627, 0.8407], ["O", 0.6483, 0.2977, 0.6289], ["O", 0.4429, 0.8322, 0.8999], ["Y", 0.829, 0.3292, 0.8677], ["Y", 0.9719, 0.7587, 0.8761], ["Y", 0.6771, 0.129, 0.8117], ["O", 0.2137, 0.8749, 0.859], ["O", 0.6137, 0.1211, 0.767], ["Y", 0.4804, 0.3395, 0.8226], ["Y", 0.2051, 0.2588, 0.7792], ["O", 0.035, 0.0504, 0.9604], ["O", 0.0728, 0.9941, 0.6251], ["O", 0.976, 0.2458, 0.864], ["O", 0.214, 0.8301, 0.6225], ["O", 0.5565, 0.0064, 0.6872], ["O", 0.8358, 0.1194, 0.6253], ["O", 0.8851, 0.5464, 0.7573], ["O", 0.0846, 0.0898, 0.7006], ["Y", 0.3089, 0.053, 0.6388], ["O", 0.1973, 0.2503, 0.9026], ["Ca", 0.6411, 0.9331, 0.9315], ["Y", 0.2918, 0.8837, 0.717], ["O", 0.3614, 0.1537, 0.9617], ["Ca", 0.6759, 0.7458, 0.6473], ["Ca", 0.365, 0.7614, 0.7827], ["O", 0.4215, 0.0821, 0.9021], ["Y", 0.274, 0.5519, 0.7136], ["O", 0.2935, 0.7024, 0.9594], ["Ca", 0.2158, 0.0611, 0.8914], ["Y", 0.0241, 0.1244, 0.6551], ["Y", 0.4125, 0.1028, 0.7713], ["Ca", 0.4818, 0.6885, 0.863], ["O", 0.5374, 0.511, 0.6254], ["O", 0.9098, 0.2242, 0.6778], ["O", 0.2515, 0.3519, 0.7364], ["Y", 0.314, 0.2981, 0.9417], ["O", 0.0335, 0.9813, 0.8578], ["Y", 0.9503, 0.561, 0.7109], ["O", 0.9672, 0.5653, 0.8611], ["O", 0.7912, 0.3263, 0.9114], ["Y", 0.448, 0.9721, 0.8665], ["Y", 0.3193, 0.2465, 0.7035], ["Ca", 0.0598, 0.4357, 0.6551], ["Y", 0.0088, 0.2299, 0.7187], ["O", 0.1573, 0.3558, 0.9584], ["O", 0.7779, 0.0013, 0.8127], ["Y", 0.3574, 0.4528, 0.6518], ["O", 0.1725, 0.5649, 0.7978], ["O", 0.87, 0.6857, 0.9641], ["Y", 0.6397, 0.5827, 0.9445], ["O", 0.0507, 0.449, 0.7306], ["O", 0.8155, 0.678, 0.6263], ["O", 0.3994, 0.7607, 0.7338], ["O", 0.5117, 0.0119, 0.9579], ["O", 0.2463, 0.5554, 0.8712], ["Ca", 0.891, 0.5222, 0.9372], ["Y", 0.9169, 0.8727, 0.7085], ["Y", 0.7062, 0.1563, 0.655], ["O", 0.8422, 0.9801, 0.9062], ["O", 0.0311, 0.7534, 0.8133], ["O", 0.693, 0.3983, 0.9635], ["Ca", 0.6674, 0.5381, 0.7574]]}, "structure_after_r2scan": {"lattice_angstrom": [[9.567, 5.524, 0.0], [-9.567, 5.524, 0.0], [0.0, 0.0, 47.77]], "sites_fractional": [["Ga", 0.9949, 0.5001, 0.5897], ["Ga", 0.1685, 0.8221, 0.5863], ["Ga", 0.0097, 0.9902, 0.5891], ["Ga", 0.1619, 0.3316, 0.589], ["Ga", 0.3297, 0.6556, 0.5885], ["Ga", 0.3334, 0.1694, 0.5776], ["Ga", 0.5035, 0.4986, 0.5884], ["Ga", 0.6691, 0.8336, 0.5787], ["Ga", 0.5033, 0.9987, 0.59], ["Ga", 0.6681, 0.3259, 0.5909], ["Ga", 0.8304, 0.6608, 0.5893], ["Ga", 0.837, 0.1603, 0.5888], ["N", 0.1672, 0.657, 0.5731], ["N", 0.3362, 0.0004, 0.5742], ["N", 0.1635, 0.1653, 0.5733], ["N", 0.3342, 0.4919, 0.5742], ["N", 0.498, 0.8306, 0.5745], ["N", 0.5055, 0.333, 0.5741], ["N", 0.6663, 0.6645, 0.5732], ["N", 0.843, 0.9958, 0.5738], ["N", 0.6686, 0.161, 0.575], ["N", 0.8259, 0.494, 0.5746], ["N", 0.0011, 0.8235, 0.5738], ["N", 0.9968, 0.3323, 0.5748], ["Ga", 0.1657, 0.6638, 0.5331], ["Ga", 0.3338, 0.9976, 0.5325], ["Ga", 0.1633, 0.1671, 0.5323], ["Ga", 0.333, 0.4986, 0.5338], ["Ga", 0.4969, 0.8327, 0.5328], ["Ga", 0.5046, 0.3365, 0.5326], ["Ga", 0.6673, 0.6644, 0.5323], ["Ga", 0.8371, 0.0025, 0.5326], ["Ga", 0.6673, 0.1667, 0.5343], ["Ga", 0.8328, 0.4991, 0.5341], ["Ga", 0.9994, 0.8315, 0.5335], ["Ga", 0.9995, 0.3345, 0.5341], ["N", 0.0, 0.5, 0.5196], ["N", 0.1667, 0.8333, 0.5196], ["N", 0.0, 0.0, 0.5196], ["N", 0.1667, 0.3333, 0.5196], ["N", 0.3333, 0.6667, 0.5196], ["N", 0.3333, 0.1667, 0.5196], ["N", 0.5, 0.5, 0.5196], ["N", 0.6667, 0.8333, 0.5196], ["N", 0.5, 0.0, 0.5196], ["N", 0.6667, 0.3333, 0.5196], ["N", 0.8333, 0.6667, 0.5196], ["N", 0.8333, 0.1667, 0.5196], ["Ga", 0.0, 0.5, 0.4786], ["Ga", 0.1667, 0.8333, 0.4786], ["Ga", 0.0, 0.0, 0.4786], ["Ga", 0.1667, 0.3333, 0.4786], ["Ga", 0.3333, 0.6667, 0.4786], ["Ga", 0.3333, 0.1667, 0.4786], ["Ga", 0.5, 0.5, 0.4786], ["Ga", 0.6667, 0.8333, 0.4786], ["Ga", 0.5, 0.0, 0.4786], ["Ga", 0.6667, 0.3333, 0.4786], ["Ga", 0.8333, 0.6667, 0.4786], ["Ga", 0.8333, 0.1667, 0.4786], ["N", 0.1667, 0.6667, 0.4652], ["N", 0.3333, 1.0, 0.4652], ["N", 0.1667, 0.1667, 0.4652], ["N", 0.3333, 0.5, 0.4652], ["N", 0.5, 0.8333, 0.4652], ["N", 0.5, 0.3333, 0.4652], ["N", 0.6667, 0.6667, 0.4652], ["N", 0.8333, 1.0, 0.4652], ["N", 0.6667, 0.1667, 0.4652], ["N", 0.8333, 0.5, 0.4652], ["N", 0.0, 0.8333, 0.4652], ["N", 1.0, 0.3333, 0.4652], ["Ga", 0.1667, 0.6667, 0.4242], ["Ga", 0.3333, 1.0, 0.4242], ["Ga", 0.1667, 0.1667, 0.4242], ["Ga", 0.3333, 0.5, 0.4242], ["Ga", 0.5, 0.8333, 0.4242], ["Ga", 0.5, 0.3333, 0.4242], ["Ga", 0.6667, 0.6667, 0.4242], ["Ga", 0.8333, 1.0, 0.4242], ["Ga", 0.6667, 0.1667, 0.4242], ["Ga", 0.8333, 0.5, 0.4242], ["Ga", 0.0, 0.8333, 0.4242], ["Ga", 1.0, 0.3333, 0.4242], ["N", 0.0, 0.5, 0.4108], ["N", 0.1667, 0.8333, 0.4108], ["N", 0.0, 0.0, 0.4108], ["N", 0.1667, 0.3333, 0.4108], ["N", 0.3333, 0.6667, 0.4108], ["N", 0.3333, 0.1667, 0.4108], ["N", 0.5, 0.5, 0.4108], ["N", 0.6667, 0.8333, 0.4108], ["N", 0.5, 0.0, 0.4108], ["N", 0.6667, 0.3333, 0.4108], ["N", 0.8333, 0.6667, 0.4108], ["N", 0.8333, 0.1667, 0.4108], ["Ga", 0.0, 0.5, 0.3699], ["Ga", 0.1667, 0.8333, 0.3699], ["Ga", 0.0, 0.0, 0.3699], ["Ga", 0.1667, 0.3333, 0.3699], ["Ga", 0.3333, 0.6667, 0.3699], ["Ga", 0.3333, 0.1667, 0.3699], ["Ga", 0.5, 0.5, 0.3699], ["Ga", 0.6667, 0.8333, 0.3699], ["Ga", 0.5, 0.0, 0.3699], ["Ga", 0.6667, 0.3333, 0.3699], ["Ga", 0.8333, 0.6667, 0.3699], ["Ga", 0.8333, 0.1667, 0.3699], ["N", 0.1667, 0.6667, 0.3565], ["N", 0.3333, 1.0, 0.3565], ["N", 0.1667, 0.1667, 0.3565], ["N", 0.3333, 0.5, 0.3565], ["N", 0.5, 0.8333, 0.3565], ["N", 0.5, 0.3333, 0.3565], ["N", 0.6667, 0.6667, 0.3565], ["N", 0.8333, 1.0, 0.3565], ["N", 0.6667, 0.1667, 0.3565], ["N", 0.8333, 0.5, 0.3565], ["N", 0.0, 0.8333, 0.3565], ["N", 1.0, 0.3333, 0.3565], ["H", 0.3333, 1.0, 0.3351], ["H", 0.1667, 0.1667, 0.3351], ["H", 0.3333, 0.5, 0.3351], ["H", 0.5, 0.8333, 0.3351], ["H", 0.6667, 0.6667, 0.3351], ["H", 0.6667, 0.1667, 0.3351], ["H", 0.8333, 0.5, 0.3351], ["H", 0.0, 0.8333, 0.3351], ["H", 1.0, 0.3333, 0.3351], ["Ga", 0.999, 0.4992, 0.0085], ["Ga", 0.1655, 0.837, 0.0073], ["Ga", 0.0075, 0.0178, 0.9982], ["Ga", 0.1662, 0.3433, 0.9968], ["Ga", 0.3308, 0.6741, 0.9955], ["Ga", 0.338, 0.1673, 0.9994], ["Ga", 0.4879, 0.4991, 0.0031], ["Ga", 0.6725, 0.8326, 0.9977], ["Ga", 0.5055, 0.0041, 0.9961], ["Ga", 0.6682, 0.3434, 0.0001], ["Ga", 0.8385, 0.673, 0.0013], ["Ga", 0.8251, 0.1631, 0.996], ["N", 0.1654, 0.6693, 0.0142], ["N", 0.3371, 0.9996, 0.0132], ["N", 0.1751, 0.1791, 0.0126], ["N", 0.3242, 0.5091, 0.0138], ["N", 0.5034, 0.8357, 0.0108], ["N", 0.4992, 0.3359, 0.0144], ["N", 0.6659, 0.6645, 0.0136], ["N", 0.8344, 0.0027, 0.0125], ["N", 0.6652, 0.1724, 0.0123], ["N", 0.8365, 0.5063, 0.0152], ["N", 0.0029, 0.8455, 0.0139], ["N", 0.9949, 0.3297, 0.0126], ["Ga", 0.1692, 0.6673, 0.0557], ["Ga", 0.3371, 0.0027, 0.0545], ["Ga", 0.1682, 0.1688, 0.0533], ["Ga", 0.3306, 0.501, 0.0539], ["Ga", 0.5009, 0.8337, 0.0523], ["Ga", 0.4999, 0.3334, 0.0545], ["Ga", 0.6659, 0.667, 0.0541], ["Ga", 0.833, 0.0001, 0.0531], ["Ga", 0.6667, 0.1669, 0.053], ["Ga", 0.8314, 0.5001, 0.0557], ["Ga", 0.9987, 0.8357, 0.055], ["Ga", 0.9992, 0.3289, 0.0542], ["N", 0.0, 0.5, 0.0678], ["N", 0.1667, 0.8333, 0.0678], ["N", 0.0, 0.0, 0.0678], ["N", 0.1667, 0.3333, 0.0678], ["N", 0.3333, 0.6667, 0.0678], ["N", 0.3333, 0.1667, 0.0678], ["N", 0.5, 0.5, 0.0678], ["N", 0.6667, 0.8333, 0.0678], ["N", 0.5, 0.0, 0.0678], ["N", 0.6667, 0.3333, 0.0678], ["N", 0.8333, 0.6667, 0.0678], ["N", 0.8333, 0.1667, 0.0678], ["Ga", 0.0, 0.5, 0.1087], ["Ga", 0.1667, 0.8333, 0.1087], ["Ga", 0.0, 0.0, 0.1087], ["Ga", 0.1667, 0.3333, 0.1087], ["Ga", 0.3333, 0.6667, 0.1087], ["Ga", 0.3333, 0.1667, 0.1087], ["Ga", 0.5, 0.5, 0.1087], ["Ga", 0.6667, 0.8333, 0.1087], ["Ga", 0.5, 0.0, 0.1087], ["Ga", 0.6667, 0.3333, 0.1087], ["Ga", 0.8333, 0.6667, 0.1087], ["Ga", 0.8333, 0.1667, 0.1087], ["N", 0.1667, 0.6667, 0.1221], ["N", 0.3333, 1.0, 0.1221], ["N", 0.1667, 0.1667, 0.1221], ["N", 0.3333, 0.5, 0.1221], ["N", 0.5, 0.8333, 0.1221], ["N", 0.5, 0.3333, 0.1221], ["N", 0.6667, 0.6667, 0.1221], ["N", 0.8333, 1.0, 0.1221], ["N", 0.6667, 0.1667, 0.1221], ["N", 0.8333, 0.5, 0.1221], ["N", 0.0, 0.8333, 0.1221], ["N", 1.0, 0.3333, 0.1221], ["Ga", 0.1667, 0.6667, 0.1631], ["Ga", 0.3333, 1.0, 0.1631], ["Ga", 0.1667, 0.1667, 0.1631], ["Ga", 0.3333, 0.5, 0.1631], ["Ga", 0.5, 0.8333, 0.1631], ["Ga", 0.5, 0.3333, 0.1631], ["Ga", 0.6667, 0.6667, 0.1631], ["Ga", 0.8333, 1.0, 0.1631], ["Ga", 0.6667, 0.1667, 0.1631], ["Ga", 0.8333, 0.5, 0.1631], ["Ga", 0.0, 0.8333, 0.1631], ["Ga", 1.0, 0.3333, 0.1631], ["N", 0.0, 0.5, 0.1765], ["N", 0.1667, 0.8333, 0.1765], ["N", 0.0, 0.0, 0.1765], ["N", 0.1667, 0.3333, 0.1765], ["N", 0.3333, 0.6667, 0.1765], ["N", 0.3333, 0.1667, 0.1765], ["N", 0.5, 0.5, 0.1765], ["N", 0.6667, 0.8333, 0.1765], ["N", 0.5, 0.0, 0.1765], ["N", 0.6667, 0.3333, 0.1765], ["N", 0.8333, 0.6667, 0.1765], ["N", 0.8333, 0.1667, 0.1765], ["Ga", 0.0, 0.5, 0.2175], ["Ga", 0.1667, 0.8333, 0.2175], ["Ga", 0.0, 0.0, 0.2175], ["Ga", 0.1667, 0.3333, 0.2175], ["Ga", 0.3333, 0.6667, 0.2175], ["Ga", 0.3333, 0.1667, 0.2175], ["Ga", 0.5, 0.5, 0.2175], ["Ga", 0.6667, 0.8333, 0.2175], ["Ga", 0.5, 0.0, 0.2175], ["Ga", 0.6667, 0.3333, 0.2175], ["Ga", 0.8333, 0.6667, 0.2175], ["Ga", 0.8333, 0.1667, 0.2175], ["N", 0.1667, 0.6667, 0.2309], ["N", 0.3333, 1.0, 0.2309], ["N", 0.1667, 0.1667, 0.2309], ["N", 0.3333, 0.5, 0.2309], ["N", 0.5, 0.8333, 0.2309], ["N", 0.5, 0.3333, 0.2309], ["N", 0.6667, 0.6667, 0.2309], ["N", 0.8333, 1.0, 0.2309], ["N", 0.6667, 0.1667, 0.2309], ["N", 0.8333, 0.5, 0.2309], ["N", 0.0, 0.8333, 0.2309], ["N", 1.0, 0.3333, 0.2309], ["H", 0.3333, 1.0, 0.2522], ["H", 0.1667, 0.1667, 0.2522], ["H", 0.3333, 0.5, 0.2522], ["H", 0.5, 0.8333, 0.2522], ["H", 0.6667, 0.6667, 0.2522], ["H", 0.6667, 0.1667, 0.2522], ["H", 0.8333, 0.5, 0.2522], ["H", 0.0, 0.8333, 0.2522], ["H", 1.0, 0.3333, 0.2522], ["Ca", 0.31, 0.893, 0.9331], ["Y", 0.6173, 0.5108, 0.8814], ["O", 0.6942, 0.8078, 0.9601], ["Y", 0.3558, 0.7934, 0.6557], ["O", 0.4983, 0.4302, 0.6858], ["O", 0.5387, 0.6345, 0.9076], ["O", 0.4136, 0.2979, 0.7759], ["O", 0.2328, 0.2282, 0.8249], ["Y", 0.6773, 0.4624, 0.6609], ["Y", 0.0233, 0.7835, 0.7683], ["O", 0.2553, 0.923, 0.6738], ["O", 0.3427, 0.6373, 0.6258], ["O", 0.4378, 0.4646, 0.8537], ["O", 0.1573, 0.6369, 0.6854], ["O", 0.0606, 0.7892, 0.7228], ["O", 0.2817, 0.2118, 0.6576], ["Ca", 0.3341, 0.6124, 0.9204], ["O", 0.1449, 0.3252, 0.6268], ["O", 0.4542, 0.6771, 0.6777], ["O", 0.8348, 0.3485, 0.8134], ["Ca", 0.9773, 0.2021, 0.929], ["O", 0.0844, 0.0176, 0.7808], ["O", 0.8092, 0.6393, 0.9103], ["Y", 0.9142, 0.8696, 0.9357], ["Y", 0.5801, 0.2205, 0.9334], ["O", 0.986, 0.2218, 0.7697], ["O", 0.8129, 0.9081, 0.6733], ["O", 0.0921, 0.868, 0.9158], ["O", 0.4275, 0.1038, 0.8194], ["O", 0.5208, 0.3773, 0.9197], ["Y", 0.8623, 0.9855, 0.774], ["O", 0.2578, 0.8791, 0.7668], ["Y", 0.8523, 0.0256, 0.8599], ["O", 0.4943, 0.9942, 0.6285], ["Y", 0.9784, 0.4193, 0.7771], ["Ca", 0.0136, 0.7338, 0.649], ["O", 0.6546, 0.3769, 0.8516], ["O", 0.6419, 0.5193, 0.8004], ["O", 0.7504, 0.3552, 0.6898], ["O", 0.3988, 0.115, 0.7247], ["O", 0.186, 0.3725, 0.6843], ["Ca", 0.6297, 0.1719, 0.72], ["O", 0.8154, 0.0073, 0.7304], ["O", 0.8243, 0.7798, 0.7538], ["O", 0.4465, 0.49, 0.9658], ["O", 0.8404, 0.6521, 0.685], ["Y", 0.2035, 0.3453, 0.8622], ["O", 0.7715, 0.6841, 0.8538], ["Ca", 0.6052, 0.858, 0.7079], ["O", 0.4056, 0.8023, 0.8317], ["Y", 0.8176, 0.5571, 0.8239], ["O", 0.8053, 0.1467, 0.9587], ["O", 0.9778, 0.5265, 0.6265], ["O", 0.6756, 0.0953, 0.8581], ["Y", 0.1645, 0.9872, 0.8248], ["Y", 0.1754, 0.6631, 0.8407], ["O", 0.649, 0.2966, 0.629], ["O", 0.4394, 0.8323, 0.8999], ["Y", 0.826, 0.3293, 0.8676], ["Y", 0.9686, 0.7591, 0.8757], ["Y", 0.6739, 0.1287, 0.8118], ["O", 0.2103, 0.875, 0.8593], ["O", 0.6096, 0.1205, 0.7673], ["Y", 0.4762, 0.339, 0.8224], ["Y", 0.1984, 0.2553, 0.7794], ["O", 0.0335, 0.0491, 0.9605], ["O", 0.0689, 0.9934, 0.6253], ["O", 0.9731, 0.2458, 0.8652], ["O", 0.2079, 0.8253, 0.623], ["O", 0.5482, 0.9987, 0.6873], ["O", 0.8324, 0.1181, 0.6255], ["O", 0.8815, 0.5453, 0.7582], ["O", 0.0778, 0.0853, 0.7011], ["Y", 0.2998, 0.0477, 0.6393], ["O", 0.1967, 0.2517, 0.9025], ["Ca", 0.6403, 0.9341, 0.931], ["Y", 0.2861, 0.8809, 0.7174], ["O", 0.361, 0.1562, 0.9618], ["Ca", 0.6696, 0.738, 0.6481], ["Ca", 0.3588, 0.7592, 0.7829], ["O", 0.4185, 0.082, 0.902], ["Y", 0.2668, 0.5481, 0.7138], ["O", 0.2895, 0.7013, 0.9596], ["Ca", 0.2133, 0.0612, 0.891], ["Y", 0.0184, 0.1209, 0.6557], ["Y", 0.4083, 0.1018, 0.7715], ["Ca", 0.4777, 0.688, 0.8628], ["O", 0.5327, 0.5046, 0.6261], ["O", 0.9005, 0.216, 0.6785], ["O", 0.2441, 0.3487, 0.7367], ["Y", 0.3141, 0.3, 0.9413], ["O", 0.03, 0.9816, 0.8581], ["Y", 0.943, 0.5575, 0.7116], ["O", 0.9641, 0.565, 0.8616], ["O", 0.7899, 0.326, 0.9116], ["Y", 0.4449, 0.9719, 0.8662], ["Y", 0.3126, 0.2433, 0.704], ["Ca", 0.0485, 0.4265, 0.6564], ["Y", 0.0015, 0.2254, 0.7192], ["O", 0.1565, 0.3553, 0.9586], ["O", 0.7737, 0.0004, 0.813], ["Y", 0.3523, 0.4507, 0.6524], ["O", 0.1672, 0.5634, 0.7982], ["O", 0.8689, 0.6864, 0.964], ["Y", 0.6381, 0.5855, 0.9438], ["O", 0.0419, 0.444, 0.7308], ["O", 0.8135, 0.6758, 0.6266], ["O", 0.3928, 0.7568, 0.7344], ["O", 0.5101, 0.0122, 0.9579], ["O", 0.2425, 0.5552, 0.8716], ["Ca", 0.8892, 0.5244, 0.9362], ["Y", 0.9102, 0.8688, 0.7089], ["Y", 0.6997, 0.1504, 0.6553], ["O", 0.841, 0.981, 0.9062], ["O", 0.0281, 0.7524, 0.8139], ["O", 0.6934, 0.3981, 0.9635], ["Ca", 0.6652, 0.5373, 0.7575]]}, "definitions": "The barrier for holes is the channel's valence edge less the insulator's, and that for electrons is the insulator's conduction edge less the channel's. By our own rule, the glass's valence edge passes over one filled level for every 20 anions, which in oxides usually puts it 0.2 to 0.7 eV under the highest, and with nitrogen can put it further. Its conduction edge passes over up to as many empty levels that are spread over fewer than ten atoms.", "run_times": ["r²SCAN and HSE06 on the channel's crystal (4 atoms): 11 s on 16 vCPUs (Intel Xeon).", "melt, quench and vibrations of the glass with PET-MAD, 6 runs (101 atoms): 851 to 2,012 s each on 4 vCPUs (AMD EPYC, Intel Xeon).", "r²SCAN relaxation of the glass in the DFT code, 6 runs (101 atoms): 153 to 250 s each on 16 vCPUs (AMD EPYC, Intel Xeon).", "levels of the glass in the DFT code, once with HSE06 and twice with dielectric-dependent PBE0, 6 runs (101 atoms): 224 to 438 s each on 16 vCPUs (AMD EPYC, Intel Xeon).", "melt and quench of the insulator on the channel with PET-MAD, 10 runs (285 atoms): 1,092 to 7,835 s each on 16 vCPUs (AMD EPYC, Intel Xeon).", "r²SCAN relaxation of the stack in the DFT code, 10 runs (375 atoms): 367 to 908 s each on 16 vCPUs (AMD EPYC, Intel Xeon)."]}